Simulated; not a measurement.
{"formula": "NiPS", "space_group": "Pca2_1", "property": "plasma frequency and Fermi velocity", "method": {"name": "r²SCAN", "program": "The DFT code and BoltzTraP2 26.3.1", "known_error": "In our tests on 28 metals, its plasma frequencies missed the measured ones by 13% in the median and were mostly too high, most of all in the magnets Fe and FeSn, at 1.7 and 2.6 times the measured."}, "notes": ["BoltzTraP2 interpolated the bands from 729 irreducible k-points. The sums over the Fermi surface are at 300 K, without spin–orbit coupling. The plasma frequency is Drude's, unscreened. All electrons are taken to have one mean free path λ, which isn't calculated. Correlations that make electrons heavier are left out.", "These are the figures of the magnetic order that is given, and can change much with that order.", "The remaining notes are on the crystal's structure and ground state.", "r²SCAN can give a metal moments that are too large, or that the real one lacks, and can choose the wrong order."], "caution": "The crystal's structure or ground state is in some doubt; see the notes after the results.", "values": {"plasma_frequency_eV": 1.4, "rms_fermi_velocity_1e5_m_per_s": 1.93, "resistivity_times_mean_free_path_1e-16_ohm_m2": 54.1, "lowest_plasma_frequency_eV": 1.35, "highest_plasma_frequency_eV": 1.49, "resistivity_times_mean_free_path_along_best_axis_1e-16_ohm_m2": 50.7, "resistivity_times_mean_free_path_along_worst_axis_1e-16_ohm_m2": 60.8}, "structure": {"cell": {"a": 5.547, "b": 5.594, "c": 5.508}, "sites": [["Ni", "4a", 0.0037, 0.2429, 0], ["P", "4a", 0.1115, 0.1337, 0.3868], ["S", "4a", 0.1086, 0.6416, 0.1065]], "relaxed_in": "r²SCAN", "starting_structure": "a calculated one from the Alexandria database"}, "ground_state": {"method": "r²SCAN", "program": "dft", "energy_above_hull_meV_per_atom": 28, "magnetic_order": "antiferromagnetic", "kind_of_order_is_decided_in_this_method": false}, "notes_on_the_results": {"notes": ["The plasma frequency is 1.49 eV along c, 1.35 along a and 1.35 along b, with a root mean square of 1.40. On their own k-mesh, these sums have 0.29 states per eV and atom at the Fermi level.", "The resistivity times λ is 50.7 × 10⁻¹⁶ Ω m² along c, 51.9 along b and 60.8 along a, with a harmonic mean of 54.1.", "The remaining notes are on the crystal's structure and ground state.", "The crystal lies 28 meV per atom above another structure of this formula, one built by analogy with a form of PdPS, in space group Pbcn.", "The magnetic order is undecided, since the lowest states are too close to rank with confidence."]}, "run_times": {"this_property": ["r²SCAN single point with band energies, 8 runs (24 atoms, 294 k-points, spin-polarised): from 84 s (bands at 117 k-points) to 5.2 min (bands at 320 k-points) on 16 vCPUs, summing to 30 min.", "BoltzTraP2, band interpolation and Boltzmann transport, 4 runs (24 atoms): from 3 s (16 bands, 50 irreducible k-points) to 5 s (18 bands, 729 irreducible k-points) on 4 vCPUs (AMD EPYC), summing to 16 s.", "Together these used 8.0 vCPU-hours."]}}